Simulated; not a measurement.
{"formula": "CuOsF6", "space_group": "P-31c", "property": "magnetic ground state among collinear orders", "method": {"name": "r²SCAN", "program": "dft", "known_error": "On insulators without a U in our tests, it told rightly whether a magnet has a net moment or is an antiferromagnet in 124 of 135, missed measured ordered moments by 0.4 μB on average, and gave an order to 9 of 22 that really have none. Its competing phases and elements may have used any of our builds. Put on one zero, their energies agreed within 0.13 meV per atom in nine of ten, but about one magnetic run in fifty ended in another state."}, "notes": ["The moments are spins alone, and a site's is that within a sphere whose radius is about 0.4 of its atom's shortest bond. That holds only a third to three quarters of a 4d or 5d ion's spin.", "The values with spin–orbit coupling rest on a further run, with no atom moved and the spins started along c. All the others leave it out.", "The magnetic orders were compared without spin–orbit coupling, which is strong on Os, and can change which is lowest."], "caution": "Some of these results are doubtful; see the notes after them.", "values": {"magnetic_order": "ferromagnetic", "kind_of_order_is_decided_in_this_method": true, "net_moment_μB_per_formula_unit": 3.0, "magnetisation_T": 0.35, "site_moments_μB": {"Cu": 0.43, "Os": 1.23, "F": 0.1}, "with_spin_orbit": {"sizes_of_spin_moments_μB": {"Cu": 0.45, "Os": 1.17}, "net_spin_moment_μB_per_formula_unit": 2.9}, "without_it_on_the_same_k_points": {"sizes_of_spin_moments_μB": {"Cu": 0.43, "Os": 1.23}, "net_spin_moment_μB_per_formula_unit": 3.0}, "list_of_orders": [{"order": "parallel spins", "energy_meV_per_magnetic_atom": 0}, {"order": "spins opposed in 1/6 of the Cu–Os pairs at 3.71 Å, none of the Os–Os pairs at 4.72 Å and 1/3 at 4.95 Å", "energy_meV_per_magnetic_atom": 9.7}, {"order": "spins opposed in 1/3 of the Cu–Os pairs at 3.71 Å, none of the Os–Os pairs at 4.72 Å and 2/3 at 4.95 Å (0.3 μB on Cu)", "energy_meV_per_magnetic_atom": 18.6}]}, "structure": {"cell": {"a": 4.947, "c": 9.441}, "sites": [["Cu", "2c", "1/3", "2/3", 0.25], ["Os", "2b", 0, 0, 0], ["F", "12i", 0.0073, 0.3178, 0.1193]], "relaxed_in": "r²SCAN", "starting_structure": "a calculated one from the Alexandria database"}, "ground_state": {"method": "r²SCAN", "program": "dft", "energy_above_hull_meV_per_atom": 16}, "notes_on_the_results": {"notes": ["By their coarse meshes of k-points, the list's energies can be several meV off.", "Another structure of this formula, one from Alexandria in space group R-3, lies 6 meV per atom below the crystal.", "This is the lowest state found from nine collinear starts. The list's distances and energies, per Cu or Os atom, are from rougher runs with fewer k-points, on the structure relaxed from parallel spins. With the two compared states relaxed and with the full k-points, the best other state of short period (spins opposed in 1/3 of the Cu–Os pairs at 3.71 Å, none of Os–Os at 4.72 Å and 2/3 at 4.95 Å) lies 10.4 meV per Cu or Os atom higher. An order that turns over less often, as with two layers up and two down, or unevenly, as with one spin in four, lies closer to parallel spins, at +6.9 meV per Cu or Os atom with the full k-points, but isn't counted as the best other state. The list leaves out further states, from +26 up.", "The best other state, which lay at +18.6 meV per Cu or Os atom in the rougher runs, has relaxed into a structure that differs from the ground state's by a strain of up to 2.5% and shifts of up to 0.09 Å. A start with parallel spins that is relaxed from there reaches no clearly lower form.", "The Cu and Os ions lie on a symmetry axis and, by a rough count from the net moment, may have their d level partly filled, and no run started from a Jahn–Teller distortion that alternates from ion to ion. So r²SCAN could have missed a gap that needs such a distortion, or an order of the orbitals or charges.", "Without a U, the gap in r²SCAN of a compound with moments on an open d shell can be several times too narrow."]}}